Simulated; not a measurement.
{"formula": "NHS2O4Cl2", "space_group": "P2_1/c", "property": "effective masses", "method": {"name": "r²SCAN+rVV10 without spin–orbit coupling or phonons, as the bare bands' conductivity masses, averaged over each edge's carriers at 300 K", "program": "The DFT code and BoltzTraP2 26.3.1"}, "notes": ["A carrier's mass is the harmonic mean over directions.", "The distance to the next band is the least at one k-point, among the states within 0.1 eV of the edge.", "Values are capped at 50 mₑ. A heavier mass is only rough, and the interpolation's noise can make it far too light.", "Coordinates of k are in the reciprocal axes of the conventional cell.", "The remaining notes are on the crystal's structure and ground state.", "In a crystal of molecules, the gap in r²SCAN+rVV10 was typically 35 to 45% narrower than by G₀W₀ in our tests."], "caution": "Some of these results are doubtful; see the notes after them.", "values": {"electron_mass_mₑ": 1.7, "electron_masses_by_direction_mₑ": {"along b": 1.2, "at 4° from the normal to the bc plane": 1.3, "at 4° from c": 6.3}, "electron_density_of_states_mass_mₑ": 1.8, "effective_density_of_conduction_states_at_300_K_per_cm3": 5.9e+19, "conduction_bottom_at": "Γ", "distance_to_the_next_conduction_band_eV": 0.04, "hole_mass_mₑ": 8.4, "hole_masses_by_direction_mₑ": {"at 4° from a": 3.2, "along b": 38, "at 4° from the normal to the ab plane": "over 50"}, "hole_density_of_states_mass_mₑ": 13, "effective_density_of_valence_states_at_300_K_per_cm3": 1.2e+21, "valence_top_at": "near k = (0.43, 0.06, −0.6)", "distance_to_the_next_valence_band_eV": 0.0}, "structure": {"cell": {"a": 7.618, "b": 9.761, "c": 9.172, "beta": 110.3}, "sites": [["N", "4e", 0.1175, 0.2406, 0.2536], ["H", "4e", 0.1391, 0.2211, 0.3687], ["S", "4e", 0.0848, 0.6881, 0.3733], ["S", "4e", 0.3061, 0.2231, 0.7134], ["Cl", "4e", 0.24, 0.6394, 0.9072], ["Cl", "4e", 0.4045, 0.093, 0.1808], ["O", "4e", 0.0578, 0.6581, 0.5159], ["O", "4e", 0.1598, 0.5925, 0.294], ["O", "4e", 0.2519, 0.152, 0.5683], ["O", "4e", 0.4359, 0.1662, 0.8513]], "relaxed_in": "r²SCAN+rVV10", "starting_structure": "a measured one from the Crystallography Open Database"}, "ground_state": {"method": "r²SCAN+rVV10", "program": "dft", "energy_above_hull_meV_per_atom": 94, "magnetic_order": "none"}, "notes_on_the_results": {"notes": ["Holes, whose edge lies at a point near k = (0.43, 0.06, −0.6): 3.21 mₑ at 4° from a, 38.5 along b and 53 at 4° from the normal to the ab plane, with a harmonic mean of 8.43. Their density-of-states mass, with all bands and valleys, is 13.2 mₑ. At the edge's own wavevector, the next band lies 0.03 eV lower. Among the states within 0.1 eV of the edge, that vertical distance falls to zero."], "on_the_method": {"known_error": "We have no test on crystals of molecules or on bands as narrow as its holes', whose masses depend strongly on the functional, and whose real carriers often hop as small polarons."}}, "run_times": {"this_property": ["r²SCAN+rVV10 single point with band energies, 7 runs (40 atoms, 20 k-points): from 14 s (bands at 5 k-points) to 2.2 min (bands at 320 k-points) on 16 vCPUs, summing to 6.0 min.", "BoltzTraP2, band interpolation and Boltzmann transport (40 atoms, 15 bands, 487 irreducible k-points): 14 s on 4 vCPUs (AMD EPYC).", "Together these used 97 vCPU-minutes."]}}